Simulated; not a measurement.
{"formula": "Cs2Na2CeSe4", "space_group": "C2/m", "property": "relaxed structure and formation energy", "method": {"name": "r²SCAN+rVV10", "program": "dft", "known_error": "On compounds with a large volume per atom in our tests, it missed measured formation enthalpies by 0.06 eV per atom and volumes by 1.7% on average. Its competing phases and elements may have used any of our builds. Put on one zero, their energies agreed within 0.13 meV per atom in nine of ten, but about one magnetic run in fifty ended in another state."}, "notes": ["A learned potential took the relaxation's first steps, and DFT finished it. No distortion of lower symmetry was looked for, except any that an order of spins or orbitals brings, so the crystal may be unstable against one.", "The hull is built from a list of measured and predicted phases of these elements, in the same method. Most of those were relaxed by a learned potential and then loosely by DFT, which in a few left the potential's cell as it was.", "A label such as Se1 counts that element's sites, in the structure's order.", "The formation energy is relative to bcc Cs, bcc Na, fcc Ce and trigonal Se.", "Our list of phases has no other structure of this formula, so none was compared.", "r²SCAN leaves the 4f electron of trivalent Ce at the Fermi level, which can make an insulator a metal. A partly filled 4f shell has several states in r²SCAN, and a calculation can end in one that is up to 0.1 eV per atom above the lowest."], "caution": "Some of these results are doubtful; see the notes after them.", "values": {"formation_energy_eV_per_atom": -1.549, "energy_above_hull_meV_per_atom": 32, "cohesive_energy_eV_per_atom": 3.66, "band_gap_eV": 0.98, "gap_is_direct": true, "least_direct_gap_eV": 0.98, "density_g_per_cm3": 4.42, "volume_Å3_per_atom": 32.03, "magnetic_order": "none", "dimensions_of_bonding": 3, "is_polar": false, "nearest_neighbours_Å": {"Na–Se": 2.75, "Ce–Se": 2.88, "Cs–Se": 3.58}, "neighbours": {"Cs": "7 Se at 3.58 to 3.91 Å", "Na": "4 Se (2 at 2.75, 1 at 2.77 and 1 at 2.90 Å) [NaSe₄ tetrahedron, angles 100 to 123°]", "Ce": "6 Se (2 at 2.88 and 4 at 2.94 Å) [CeSe₆ octahedron, angles 80 to 100°]", "Se1": "3 Na (2 at 2.75 and 1 at 2.90 Å), 1 Ce at 2.88 Å and 3 Cs (1 at 3.58 and 2 at 3.78 Å)", "Se2": "1 Na at 2.77 Å, 2 Ce at 2.94 Å and 4 Cs (2 at 3.73 and 2 at 3.91 Å)"}, "shortest_distances_of_other_pairs_Å": {"Na–Na": 3.16, "Na–Ce": 3.78, "Cs–Na": 3.95}, "lowest_mixture_of_other_formulas": [{"formula": "CsNaSe", "space_group": "P4/nmm", "share_of_atoms": 0.333, "formation_energy_eV_per_atom": -1.339, "structure_is_from": "the Materials Project"}, {"formula": "Na2CeSe3", "space_group": "C2/m", "share_of_atoms": 0.333, "formation_energy_eV_per_atom": -1.663, "structure_is_from": "Alexandria"}, {"formula": "CsCeSe2", "space_group": "R-3m", "share_of_atoms": 0.222, "formation_energy_eV_per_atom": -2.023, "structure_is_by_analogy": true}, {"formula": "Cs2Se2", "space_group": "Pbam", "share_of_atoms": 0.111, "formation_energy_eV_per_atom": -1.179, "structure_is_by_analogy": true}], "energy_above_that_mixture_meV_per_atom": 32}, "structure": {"cell": {"a": 16.5, "b": 4.493, "c": 8.273, "beta": 109.95}, "sites": [["Cs", "4i", 0.136, 0, 0.5619], ["Na", "4i", 0.3206, 0, 0.0245], ["Ce", "2a", 0, 0, 0], ["Se", "4i", 0.184, 0, 0.1707], ["Se", "4i", 0.4935, 0, 0.2247]], "relaxed_in": "r²SCAN+rVV10", "before_relaxation": {"source": "a calculated one from the Alexandria database", "space_group": "C2/m", "cell": {"a": 16.724, "b": 4.565, "c": 8.443, "beta": 110.23}, "sites": [["Cs", "4i", 0.1365, 0, 0.5588], ["Na", "4i", 0.3213, 0, 0.0231], ["Ce", "2a", 0, 0, 0], ["Se", "4i", 0.1837, 0, 0.1693], ["Se", "4i", 0.4947, 0, 0.2205]]}}, "notes_on_the_results": {"notes": ["Through its 4 Se, Na shares edges with 2 Na and 2 Ce, and corners with 2 Na (Na–Se–Na 109°) and 1 Ce. Through its 6 Se, Ce shares edges with 4 Na and 2 Ce, and corners with 2 Na. That count leaves out Cs.", "No moments survive from a start with parallel spins.", "The band gap is direct, at the zone-boundary point k = (1, 0, −0.5). The conduction bands are as low at Γ, to within 0.01 eV. Here k is in the reciprocal axes of the conventional cell.", "At its size, the gap in r²SCAN+rVV10 is typically 20 to 40% too narrow, by our tests, and can be under half the real one.", "Its Ce comes out tetravalent, with no moment, which is doubtful in a compound without N, O, F or Cl: in our tests Ce was trivalent in all 30 such compounds that had a gap and a measured structure, though most of their formulas ask for that. So the real crystal, if it exists, may have moments on Ce, and then a narrower gap or none, whatever the method's usual error."]}, "run_times": {"relaxation_and_ground_state": ["The learned potential PET-MAD, first guess at the structure, which DFT may not use (9 atoms): 9 s on 4 vCPUs (AMD EPYC).", "r²SCAN+rVV10 single point, 2 runs (9 atoms): 25 s (36 k-points, spin-polarised) and 28 s (144 k-points) on 4 vCPUs (Intel Xeon).", "r²SCAN+rVV10 relaxation (9 atoms, 80 k-points, 5 steps): 10 s on 16 vCPUs (Intel Xeon).", "r²SCAN+rVV10 single point with band energies (9 atoms, 36 k-points, bands at 86 k-points): 4 s on 16 vCPUs (AMD EPYC).", "r²SCAN+rVV10 single point with band energies (9 atoms, 36 k-points, bands at 44 k-points): 21 s on 4 vCPUs (Intel Xeon).", "Together these used 9.3 vCPU-minutes."]}}